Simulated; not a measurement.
{"step": "Nb(CH3)3Cl2* → Nb(CH2)(CH3)2Cl2* + H*", "covered_by": "I*, 8 in the cell, or 5.2 a nm²", "face": "NbSi₂(10-12)", "about": "Part of a network of reactions for the thermal atomic layer deposition of NbSi2 on itself. The slab was cut from the crystal at rev-vdW-DF2's lattice (a = 4.810, c = 6.607 Å), and is 7.6 Å thick, with its lowest 52% of atoms held and Si outermost. In rev-vdW-DF2 it had the lowest surface energy, by only 1 to 3%, of 24 endings of 6 low-index faces that aren't polar, each in its smallest cell, at chemical potentials midway between those of the film's equilibria with its two neighbouring solids. In rev-vdW-DF2's tests of this slab with Cl, CO and an adatom, a finer k-mesh than the energies' moved an energy of adsorption by up to 0.006 eV (0.5%), a wider cell (where the site was the same) by 0.01 eV (1.0%), and more held layers by 0.03 eV (2.5%), where the percentages are of those energies' mean size.", "method": "Plane-wave PAW DFT in our DFT code. rev-vdW-DF2 made the structures and vibrations, from starts that learned potentials proposed, and r²SCAN+rVV10, optB88-vdW and RPBE are single points on those structures. optB88-vdW is close kin to rev-vdW-DF2, so their agreement shows little. RPBE has no dispersion, so it binds large fragments too weakly, to the slab and to each other. A star marks what is adsorbed. Energies are electronic, with no zero-point energy unless they say so. PET-MAD ran with D3 dispersion. The slab is Nb27Si60, with its lowest 45 atoms held, in a cell of 1.53 nm² by 27.5 Å, with a dipole correction. Its k-mesh is 2×2 shifted for structures and 3×3 shifted for energies, which are extrapolated from a Gaussian smearing of 0.2 eV. Each energy had a search for lower electronic states. rev-vdW-DF2's also tested for a magnet, and the other methods have spin only where it found one. In a bond or a structure the slab's atoms are marked (s) and the layer's (l), and z is from the slab's highest atom under the layer alone. Atoms count as bonded within 1.22 times the sum of their covalent radii plus 0.1 Å, and hollows of different stacking aren't told apart. Wavenumbers are with the slab held still, so by the reduced mass the stretch of a bond to one of its atoms is too low, by up to about half where that atom is much the lighter. The layer is held still too, so the stretch of a heavy atom's bond to one of its light atoms can be several times too low. The layer's copies are spectators, and whatever the equation names is added to them. Every structure has that same count, which stay whole on the slab but are arranged anew, and its energy is taken against the layer alone, as its own search arranged it, which needn't be the lowest way. What is added can squeeze the spectators into the rest of a small cell, which can cost more than on a wide face at this coverage. Only a metal atom that is added, bare or in a complex, may bond to spectators, and not if one of its ligands is their like. Any other bond to one counts as another species, and so as another step. Whether such a layer would form, or last at a process's temperature, isn't tested here. Each reactant and product is at its lowest found, in a cell of its own with the whole layer. But Nb(CH3)3Cl2* was sought by landing the free molecule, so a lower form may lie behind a barrier. A path may pass through such a form, and the values still count from the given one.", "the_layer_alone_in_rev-vdW-DF2": {"copies_by_their_bonds": {"I to 1 Nb and 1 Si": 6, "I to 1 Si": 2}}, "search": "The learned potential PET-MAD began 18 scans and 40 guesses with the bonds half made, tried tops in 96 further arrangements of the spectators, and refined the lowest. DFT tried 2 of its lowest paths, and a lower one may exist. Moves between sites, of the spectators too, are taken to be faster than the step.", "known_errors": ["Against 15 barriers of small molecules on Ru, Rh, Ir and NiAl, derived from measurements (three are those of functionals that match molecular beams, one of them RPBE), the mean absolute error was 0.41 eV (46% of the mean size) in rev-vdW-DF2, 0.50 (55%) in r²SCAN+rVV10, 0.35 (39%) in optB88-vdW and 0.16 (18%) in RPBE. On average rev-vdW-DF2 put the 7 from the gas 0.56 eV (77%) too low, the 5 splittings on the surface 0.29 eV (31%) too low and the 3 recombinations 0.28 eV (22%) too high. In rev-vdW-DF2, 29 differences between them of over 0.2 eV (0.87 on average) were 58% off, and 86% had the right sign. So rev-vdW-DF2 missed our pass mark (0.2 eV and 25%, with differences under 50% off and 85% right in sign). RPBE met it. Trends between faces are barely tested. No measured case had a halogen, a precursor or a large ligand, or was on Mo or a silicide.", "In all 26 whole reactions that were checked against tabulated enthalpies (of metal halides, carbonyls and RuO₄), all four methods put the way from the gaseous precursor to the film too far uphill, by a mean 1.6 to 1.9 eV a molecule (47% to 57% of the mean size). Their spread doesn't show this error, and how it's shared among the steps is unknown.", "That check is of clean faces. Among spectators only two values were checked, water's binding among O on Ru and CO's barrier to burning among O on Rh (with 0.44 of a layer, against the measured 0.5), and the mean absolute error was 0.18 eV (20% of the mean size) in rev-vdW-DF2, 0.33 (37%) in r²SCAN+rVV10, 0.18 (21%) in optB88-vdW and 0.27 (30%) in RPBE. These are too few for a pass.", "A lower arrangement may exist. A fragment that is no step's reactant has seldom had such a start.", "Of 161 random states and tops on covered faces, a search twice as long from another seed found one lower by over 0.1 eV for 29 (18%), by 1.12 eV at most, and only a higher one for 25. It found one for 1 of the 2 that had none.", "In 14 random cases with no spin in the narrower cells, VASP's r²SCAN+rVV10 gave the saddles' heights over their two ends within 0.008 eV of this program's on average (1.0% of their mean size), and 0.04 eV at worst."], "outcome": "The top is a saddle that was converged on DFT's forces, with a negative curvature along its mode. DFT relaxations from its two sides gave the structures before and after it. Those could stop at 0.05 eV/Å, so either may be a shelf and no true minimum.", "top_above_the_reactants_eV": {"covered": {"rev-vdW-DF2": 1.3, "r²SCAN+rVV10": 1.29, "optB88-vdW": 1.39, "RPBE": 1.92, "range": "0.63 eV, 43% of their mean size (0.10 eV without RPBE)"}, "clean": {"rev-vdW-DF2": 0.49, "r²SCAN+rVV10": 0.53, "optB88-vdW": 0.5, "RPBE": 0.51}}, "top_above_the_free_molecule_eV": {"covered": {"rev-vdW-DF2": 0.65, "r²SCAN+rVV10": 0.6, "optB88-vdW": 0.57, "RPBE": 2.14, "range": "1.57 eV, 159% of their mean size (0.08 eV without RPBE)", "signs": "agree"}, "clean": {"rev-vdW-DF2": -1.23, "r²SCAN+rVV10": -1.15, "optB88-vdW": -1.07, "RPBE": 0.92}}, "rise_of_the_top_from_the_clean_face_eV": {"rev-vdW-DF2": 1.88, "r²SCAN+rVV10": 1.75, "optB88-vdW": 1.64, "RPBE": 1.21, "range": "0.67 eV, 41% of their mean size (0.24 eV without RPBE)", "signs": "agree"}, "rates": {"about": "By transition-state theory, at kT/h over the highest in free energy of the top and the two sides, with no tunnelling, diffusion or count of equivalent paths. Where two fragments meet, a constant is per site, and is to be multiplied by both coverages. The adsorbate's atoms vibrate harmonically on a rigid slab, with imaginary modes and those under 50 cm⁻¹ raised to that, which understates the entropy of what is loosely bound. They leave out the layer's own vibrations and the entropy of its arrangements. The products apart have no energy here, so no rise to them is counted.", "°C": [200, 300, 400], "forward": {"rev-vdW-DF2_zero_point_change_to_the_top_eV": -0.16, "rev-vdW-DF2_prefactor_over_the_top_at_300_°C_per_s": "1.1e+11", "log10_rate_constant_per_s": {"rev-vdW-DF2": [-1.2, 1.0, 2.5], "r²SCAN+rVV10": [-1.0, 1.1, 2.6], "optB88-vdW": [-2.1, 0.2, 1.8], "RPBE": [-7.8, -4.5, -2.2], "range": [6.8, 5.6, 4.8], "range_without_RPBE": [1.1, 0.9, 0.8]}}, "from_the_gas": {"about": "Of an ideal gas that is trapped at every collision, and then either leaves or takes this step, on 15 sites a nm². It assumes a free way to where the path begins, which may be a ready hole in the layer, so the real chance may be orders of magnitude lower.", "collisions_per_site_and_s_at_10_Pa": [5600.0, 5100.0, 4700.0], "log10_chance_per_collision_if_the_way_in_is_free": {"rev-vdW-DF2": [-11.5, -10.4, -9.6], "r²SCAN+rVV10": [-11.0, -10.0, -9.2], "optB88-vdW": [-10.7, -9.7, -9.0], "RPBE": [-27.4, -23.5, -20.7], "range": [16.7, 13.8, 11.7], "range_without_RPBE": [0.8, 0.7, 0.6]}}}, "in_rev-vdW-DF2": {"apart": {"Nb(CH3)3Cl2*": "no bond to the slab", "H*": "H to 1 Si"}, "along_the_path": {"before": {"eV_against_the_top_on_the_structures_mesh": -1.09, "parting_C6–H9_Å": 1.1, "bonded": "C to 1 Si"}, "top": {"eV_against_the_top_on_the_structures_mesh": 0.0, "parting_C6–H9_Å": 1.35, "bonded": "C to 1 Si; H to 1 Si"}, "after": {"eV_against_the_top_on_the_structures_mesh": -1.24, "parting_C6–H9_Å": 2.62, "bonded": "C to 1 Si; H to 1 Nb and 1 Si"}}, "at_the_top": {"bonds_to_the_slab_Å": {"C6–Si(s)": [1.97], "H9–Si(s)": [1.89]}, "own_bonds_Å": {"Nb1–C2": 2.17, "Nb1–C6": 2.24, "C6–H9": 1.35, "Nb1–C10": 2.17, "Nb1–Cl14": 2.32, "Nb1–Cl15": 2.34}, "bader_charge_e": -0.55, "bader_charges_e": {"Nb1": 2.03, "C2": -0.4, "C6": -1.01, "C10": -0.38, "Cl14": -0.53, "Cl15": -0.55}, "work_function_eV": {"the_layer_alone": 4.75, "with_it": 4.65}, "wavenumbers_cm-1": "987i 37 38 43 58 80 95 104 106 130 178 214 218 240 256 317 365 385 444 470 490 504 562 574 646 652 667 759 1079 1136 1147 1183 1241 1363 1369 1377 1380 2779 2883 2905 2928 2995 3012 3042 3045", "to_the_nearest_spectators_Å": ["H7–I(l) 3.05", "Cl14–I(l) 3.48", "H8–I(l) 3.57"], "structure_Å": "Nb1 0.00 0.00 3.73; C2 -1.88 -0.52 4.69; H3 -2.40 -1.31 4.14; H4 -2.54 0.34 4.86; H5 -1.55 -0.92 5.67; C6 0.72 0.31 1.63; H7 1.58 -0.26 2.04; H8 0.70 1.38 1.96; H9 1.56 0.66 0.63; C10 1.75 0.06 5.01; H11 1.42 -0.16 6.04; H12 2.49 -0.70 4.71; H13 2.20 1.06 4.98; Cl14 0.33 -2.29 3.61; Cl15 -0.35 2.23 4.36; Si(s) -0.25 -0.13 -0.02; Si(s) 2.55 1.32 -0.83; I(l) 4.44 -1.13 1.40; I(l) 1.27 -4.77 1.35; I(l) 3.81 3.07 2.43"}}, "notes": ["Nb(CH3)3Cl2* is bound differently on the clean face (Nb to 3 Nb and 3 Si; C to 1 Si; C to 1 Nb; H to 1 Nb; Cl to 1 Nb (×2)), so the two faces' values are of unlike states.", "The two faces' tops are bound in unlike ways, so their difference includes a change of path.", "In RPBE the reactant lies above the free molecule at this structure, so barriers and rates from that state mean little there."], "run_times": ["a search for a fragment's layers with the learned potential PET-MAD (103 atoms): 1,825 s on 16 vCPUs (AMD EPYC).", "anneals by molecular dynamics, and relaxations with a learned potential, and not DFT (95 atoms): 102 s on one shared H100.", "relaxations with a learned potential, and not DFT (95 atoms): 1 s on one shared H100.", "rev-vdW-DF2 relaxation of a slab in our DFT code, 5 runs (95 atoms): 98 to 167 s each on 16 vCPUs (AMD EPYC, Intel Xeon).", "rev-vdW-DF2 single point on a slab in our DFT code, with a search for lower electronic states, 4 runs (95 to 110 atoms): 45 to 507 s each on 16 vCPUs (AMD EPYC, Intel Xeon).", "a search for a fragment's poses with the learned potential PET-MAD (102 atoms): 1,352 s on 16 vCPUs (AMD EPYC).", "a search for a step's saddles with the learned potential PET-MAD, 2 runs (102 to 110 atoms): 705 to 1,757 s each on 16 vCPUs (AMD EPYC, Intel Xeon).", "a search for a fragment's poses among spectators with the learned potential PET-MAD (110 atoms): 1,518 s on 16 vCPUs (AMD EPYC).", "rev-vdW-DF2 search for a saddle and its ends in our DFT code, with the learned potential PET-MAD choosing the steps (110 atoms): 1,712 s on 16 vCPUs (Intel Xeon).", "r²SCAN+rVV10 single point on a slab in our DFT code, with a search for lower electronic states, 2 runs (95 to 110 atoms): 211 to 555 s each on 16 vCPUs (AMD EPYC, Intel Xeon).", "optB88-vdW single point on a slab in our DFT code, with a search for lower electronic states, 2 runs (95 to 110 atoms): 77 to 132 s each on 16 vCPUs (AMD EPYC, Intel Xeon).", "RPBE single point on a slab in our DFT code, with a search for lower electronic states, 2 runs (95 to 110 atoms): 81 to 89 s each on 16 vCPUs (Intel Xeon).", "rev-vdW-DF2 force constants of an adsorbate by finite differences in our DFT code, 3 runs (110 atoms): 841 to 1,477 s each on 16 vCPUs (Intel Xeon)."]}